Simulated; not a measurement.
{"formula": "Ca4Al6WO16", "space_group": "I-43m", "property": "the elastic constants, and the bulk, shear and Young's moduli", "method": {"name": "small strains, starting from the crystal as relaxed in vdW-DF-cx", "program": "VASP 6.6.1", "run_in": "vdW-DF-cx", "as_run": ["VASP strained the relaxed crystal, in vdW-DF-cx."], "in_general": "The cell is strained slightly along each independent direction, its atoms are relaxed, and the elastic constants are read from the stresses, in the ground state's own method and magnetic order. The moduli are Hill's means for a dense polycrystal at 0 K. They say how a perfect crystal gives at first, and nothing of when it yields or breaks. Our DFT code, VASP or ABINIT gives the forces and stresses, and our own scripts fit the constants to them. Outside our DFT code they also relax the atoms, and they correct VASP's stress for its cutoff."}, "notes": ["VASP strained the relaxed crystal, in vdW-DF-cx."], "caution": "Some of these results are doubtful; see the notes after them.", "values": {"bulk_modulus_in_GPa": null, "shear_modulus_in_GPa": null, "Young's_modulus_in_GPa": null}, "structure": {"cell": {"a": 9.384}, "sites": [["Ca", "8c", 0.2506, 0.2506, 0.2506], ["Al", "12d", 0.25, 0.5, 0], ["W", "2a", 0, 0, 0], ["O", "8c", 0.1099, 0.1099, 0.1099], ["O", "24g", 0.1531, 0.1531, 0.5471]], "relaxed_in": "vdW-DF-cx", "starting_structure": "a calculated one from the Materials Project"}, "notes_on_the_results": {"notes": ["Stiffness: no reliable result. Two cells with opposite strains lie on average 0.04 meV per atom lower than they would if their stress were linear in the strain, so the stresses give no reliable elastic constants. That happens where the atoms are about to shift off their places, and any strain of that kind tips them.", "A linear fit to the stresses all the same gives, in GPa, C₁₁ = 107, C₁₂ = 72.7, C₄₄ = 51.8 (atoms relaxed under strains of about 1%). Hill's mean of those gives a bulk modulus of 84.1 GPa and a shear modulus of 33.3 GPa. These numbers may be far off, and don't count as results."]}, "run_times": {"this_calculation": ["The learned potential PET-OMat, finite-difference Hessian to precondition DFT's relaxation, 3 runs (27 atoms): 10 to 12 s each on 4 vCPUs (AMD EPYC), summing to 34 s.", "VASP, vdW-DF-cx relaxation in a fixed cell for the elastic constants, 3 runs (27 atoms, 4×4×4 k-mesh): from 1.8 min (2 steps) to 9.5 min (4 steps) on 32 vCPUs, summing to 20 min.", "Together these used 11 vCPU-hours."]}}